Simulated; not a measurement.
{"formula": "SrGa2Se2S2", "space_group": "Cccm", "property": "band gap under pressure", "method": {"name": "r²SCAN+rVV10, from cells of slightly less and more volume with the shape and atoms relaxed, at 0 K", "program": "dft", "known_error": "In our tests of r²SCAN on nine mostly stiff crystals without moments, the gap's dE/d ln V was on average 1.0 eV from the measured one and its dE/dP 7 meV per GPa, though a soft crystal's error per GPa can be many times that."}, "notes": ["The remaining notes are on the crystal's structure and ground state.", "The gap in r²SCAN+rVV10 is typically 20 to 30% too narrow, by our tests."], "caution": "Some of these results are doubtful; see the notes after them.", "structure": {"cell": {"a": 6.145, "b": 10.638, "c": 10.711}, "sites": [["Sr", "4a", 0, 0, 0.25], ["Ga", "8l", 0.0061, 0.2637, 0], ["Se", "8k", 0.25, 0.25, 0.3296], ["S", "8l", 0.2292, 0.0873, 0]], "relaxed_in": "r²SCAN+rVV10", "starting_structure": "a calculated one, made by putting other elements into a structure from the Materials Project or the Crystallography Open Database and relaxing it with the learned potential PET-OMat"}, "values": {"gap_slope_with_pressure_meV_per_GPa": -10.6, "gap_slope_with_log_volume_eV": 0.4, "least_direct_gap_slope_with_log_volume_eV": -0.11, "hydrostatic_bulk_modulus_GPa": 37.9}, "ground_state": {"method": "r²SCAN+rVV10", "program": "dft", "energy_above_hull_meV_per_atom": 15, "band_gap_eV": 2.57, "magnetic_order": "none"}, "notes_on_the_results": {"notes": ["With 2% less and more volume (steps of 0.02 in ln V), and the shape and atoms relaxed, the pressure changes by +0.80 and −0.72 GPa, which is a bulk modulus of 37.9 GPa. Each 1% of volume changes a by 0.18%, b by 0.42% and c by 0.40%.", "The r²SCAN+rVV10 gap changes by −8 meV when squeezed and by +8 meV when stretched, so dE/d ln V is 0.40 eV and dE/dP is −10.6 meV per GPa.", "The least direct gap changes by +3 meV when squeezed and by −1 meV when stretched, so its dE/d ln V is −0.11 eV and its dE/dP is 3.0 meV per GPa. The two sides differ, so that slope is rough.", "A slope of under 1 eV in the volume is within the method's error, so even its sign is unsure."]}, "run_times": {"this_property": ["r²SCAN+rVV10 relaxation in a fixed cell, 6 runs (14 atoms, 108 k-points): from 11 s (1 step) to 19 s (4 steps) on 16 vCPUs (AMD EPYC), summing to 92 s.", "r²SCAN+rVV10 single point with band energies, 3 runs (14 atoms, 32 k-points): from 8 s (bands at 25 k-points) to 9 s (bands at 54 k-points) on 16 vCPUs (AMD EPYC), summing to 25 s.", "Together these used 31 vCPU-minutes."]}}